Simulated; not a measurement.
{"formula": "C16H18NO3P", "space_group": "P-1", "property": "orbital make-up of the electronic states", "method": {"name": "r²SCAN+rVV10, with Löwdin's projections of the states", "program": "our DFT code", "known_error": "In our tests on 61 crystals, our DFT code and VASP agreed within 0.05 eV on a centre and 1 point on a share nine times in ten, but another choice of orbitals often changes a share by 10 to 60% of itself, and typically moves a centre by 0.1 eV, or by 0.3 for an early metal's d and 0.7 for a metal's p."}, "notes": ["Our DFT code projects the states on free atoms' orbitals, made orthogonal by Löwdin's method, and our own script averages over energy, so counts and shares are approximate.", "A shell's centre is the mean energy of the middle 80% of its filled states, over all its element's atoms, and its marks are the means around their 10% and 90% points. Its count includes its share of the bonds, so a formally empty shell has one too.", "What a shell has below the lowest energy that is counted, as in the 2s bands of N, O and F, is left out, so its count can be short.", "Energies are from the valence-band top, and states are counted down to −12 eV. A shell may have gaps between its marks, so its centre is a mean and needn't be a level. Weight in a distant band can pull a mark far out, and the centre too.", "The shares of the highest filled and the lowest empty state are means over any states that are degenerate with them. Those within 0.3 eV can differ, since a flatter band nearby can outweigh that state.", "The rest of the states lies in shells that aren't named, such as most elements' outer s, or in no orbital, as between the atoms.", "The remaining notes are on the crystal's structure and ground state.", "In a crystal of molecules, the gap in r²SCAN+rVV10 was typically 35 to 45% narrower than by G₀W₀ in our tests."], "structure": {"cell": {"a": 8.013, "b": 8.092, "c": 11.131, "alpha": 85.79, "beta": 88.2, "gamma": 77.58}, "sites": [["C", "2i", 0.0096, 0.2925, 0.4782], ["C", "2i", 0.0266, 0.5631, 0.8551], ["C", "2i", 0.0429, 0.0751, 0.3411], ["C", "2i", 0.1182, 0.1747, 0.4108], ["C", "2i", 0.1332, 0.9112, 0.6619], ["C", "2i", 0.1638, 0.4127, 0.1399], ["C", "2i", 0.167, 0.6863, 0.5262], ["C", "2i", 0.2056, 0.0313, 0.7315], ["C", "2i", 0.2377, 0.7876, 0.5963], ["C", "2i", 0.2444, 0.531, 0.1846], ["C", "2i", 0.2676, 0.272, 0.0909], ["C", "2i", 0.3081, 0.1531, 0.4126], ["C", "2i", 0.4212, 0.5136, 0.1858], ["C", "2i", 0.4442, 0.2521, 0.0872], ["C", "2i", 0.4801, 0.6285, 0.8653], ["C", "2i", 0.498, 0.3566, 0.763], ["H", "2i", 0.0651, 0.3691, 0.5349], ["H", "2i", 0.0724, 0.5762, 0.762], ["H", "2i", 0.0671, 0.6575, 0.906], ["H", "2i", 0.0898, 0.4374, 0.8922], ["H", "2i", 0.1407, 0.001, 0.9165], ["H", "2i", 0.2099, 0.1466, 0.6743], ["H", "2i", 0.2089, 0.1779, 0.0548], ["H", "2i", 0.2484, 0.5923, 0.4735], ["H", "2i", 0.3367, 0.9745, 0.7574], ["H", "2i", 0.3441, 0.2322, 0.4786], ["H", "2i", 0.3577, 0.189, 0.3241], ["H", "2i", 0.3703, 0.021, 0.4353], ["H", "2i", 0.3751, 0.7724, 0.6009], ["H", "2i", 0.3423, 0.6438, 0.8691], ["H", "2i", 0.363, 0.409, 0.7461], ["H", "2i", 0.4388, 0.687, 0.3208], ["H", "2i", 0.493, 0.7554, 0.1741], ["H", "2i", 0.4763, 0.8553, 0.9542], ["P", "2i", 0.1007, 0.8565, 0.1712], ["O", "2i", 0.1396, 0.6709, 0.2357], ["O", "2i", 0.155, 0.9566, 0.2771], ["O", "2i", 0.1956, 0.8712, 0.0569], ["N", "2i", 0.1053, 0.0793, 0.8407]], "relaxed_in": "r²SCAN+rVV10", "starting_structure": "a measured one from the Crystallography Open Database"}, "values": {"filled_shells": {"C 2p": {"electrons_per_atom": 2.9, "centre_eV": -4.47, "lower_mark_eV": -8.8, "upper_mark_eV": -0.6}, "H 1s": {"electrons_per_atom": 0.7, "centre_eV": -5.1, "lower_mark_eV": -9.7, "upper_mark_eV": -2.6}, "P 3p": {"electrons_per_atom": 1.1, "centre_eV": -6.39, "lower_mark_eV": -9.9, "upper_mark_eV": -2.5}, "O 2p": {"electrons_per_atom": 4.7, "centre_eV": -4.18, "lower_mark_eV": -8.5, "upper_mark_eV": -1.7}, "N 2p": {"electrons_per_atom": 4.1, "centre_eV": -4.52, "lower_mark_eV": -9.0, "upper_mark_eV": -0.9}}, "shares_within_0.3_eV_of_the_valence_band_top_percent": {"C 2p": 83, "O 2p": 10, "H 1s": 4, "N 2p": 1, "the rest": 1}, "shares_within_0.3_eV_of_the_conduction_band_bottom_percent": {"C 2p": 83, "H 1s": 6, "O 2p": 1, "the rest": 8}, "shares_of_the_highest_filled_state_percent": {"C 2p": 92, "H 1s": 7, "O 2p": 1, "the rest": 1}, "shares_of_the_lowest_empty_state_percent": {"C 2p": 82, "H 1s": 9, "N 2p": 1, "the rest": 8}}, "ground_state": {"method": "r²SCAN+rVV10", "program": "our DFT code", "energy_above_hull_meV_per_atom": 158, "magnetic_order": "none"}, "run_times": {"this_property": ["Our DFT code, r²SCAN+rVV10 single point with density of states (78 atoms, 48 k-points, 245-point k-mesh for the density of states): 4.2 min on 16 vCPUs (AMD EPYC)."]}}